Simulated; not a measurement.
{"formula": "Mg2SbN3", "space_group": "Cmc2_1", "property": "core-level binding energy in X-ray photoemission", "of": {"line": "N 1s"}, "method": {"name": "HSE06 without the valence electrons' spin–orbit coupling, with a core electron taken out of one atom in a supercell of 72 atoms, and the valence electrons relaxed (ΔSCF)", "program": "dft", "known_error": "In our tests without moments, this calculation in HSE06 missed 25 measured lines of B to Ti by 0.45 eV on average, mostly on the low side."}, "notes": ["The hole leaves the supercell charged. The DFT code adds 0.42 eV for its periodic images, with the electrons' permittivity of 4.8 to 5.3 that it gives in r²SCAN.", "Counted from the valence band's top, an energy tells as much of that top as of the atom's charge, and a spectrum that is counted from the Fermi level would lie higher.", "The sites of N are numbered as the structure lists them, and a value without a site is the mean over its atoms.", "The energies are the calculation's own, with no measured line to set their scale. In the supercell, the DFT code's search for a lower state of the electrons was off. Satellites, vibrations and surfaces are left out.", "The remaining notes are on the crystal's structure and ground state.", "The gap in r²SCAN is typically 20 to 30% too narrow, by our tests."], "values": {"binding_energy_from_the_valence_band_top_eV": 394.08, "binding_energy_from_the_valence_band_top_by_site_eV": {"N1": 394.72, "N2": 393.75}, "counted_from": "the valence band's top"}, "structure": {"cell": {"a": 10.257, "b": 5.897, "c": 5.357}, "sites": [["Mg", "8b", 0.1703, 0.1622, 0], ["Sb", "4a", 0, 0.3244, 0.4942], ["N", "4a", 0, 0.347, 0.8752], ["N", "8b", 0.1606, 0.1745, 0.3893]], "relaxed_in": "r²SCAN", "starting_structure": "a calculated one from the Materials Project"}, "ground_state": {"method": "r²SCAN", "program": "dft", "energy_above_hull_meV_per_atom": 0, "magnetic_order": "none"}, "notes_on_the_results": {"notes": ["The same calculation in plain r²SCAN gives a mean of 395.05 eV. Part of that difference is the core's own, and alike in all of the element's crystals.", "The remaining notes are on the crystal's structure and ground state.", "An estimate puts this formula's other structure higher. It rests on a stored DFT result in the DFT code's r²SCAN+rVV10, shifted by a fit to the scale of the DFT code's r²SCAN. Only the shift depends on a structure that a learned potential relaxed."]}, "run_times": {"this_property": ["HSE06 single point (12 atoms, 48 k-points): 22 s on 16 vCPUs (AMD EPYC).", "r²SCAN DFPT permittivity and Born charges with their ground state (12 atoms, 120 k-points, further k-points of its own for the field's response): 28 s on 16 vCPUs (AMD EPYC).", "pydefect, image-charge correction: 2 s on 4 vCPUs (AMD EPYC).", "HSE06 ΔSCF core-level binding energy from a ground state and a spin-polarised core-hole run, 2 runs (72 atoms, 8 k-points): 23 to 34 min each on 32 vCPUs (AMD EPYC).", "r²SCAN single point (12 atoms, 48 k-points): 7 s on 4 vCPUs (AMD EPYC).", "r²SCAN ΔSCF core-level binding energy from a ground state and a spin-polarised core-hole run, 2 runs (72 atoms, 8 k-points): 95 s to 2.3 min each on 16 vCPUs (AMD EPYC).", "Together these used 31 vCPU-hours."]}}